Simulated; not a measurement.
{"material": "amorphous Sn₅₇In₃₅Zn₈ oxide", "nominal_atomic_percent": {"In": 12.75, "O": 63.57, "Sn": 20.77, "Zn": 2.91}, "how_its_cells_were_made": "The learned potential PET-MAD-S 1.6 cooled 6 melts of about 99 atoms (starting temperature 3400 to 3900 K) at 76 to 86 K/ps, with its pressure corrected to DFT's, to 45% of their starting temperature, and then to 300 K in a few ps. VASP, in r²SCAN+rVV10 without spin, then relaxed each glass's atoms and volume at 0 K. Springs kept the hot anions from pairing. So fast a quench leaves more disorder than a real glass has, and the composition may really crystallise or unmix.", "cell": "Number 5 of 6. One cell's values scatter about the glass's.", "atoms_in_the_cell": {"In": 12, "O": 61, "Sn": 20, "Zn": 3}, "structure": {"method": "A learned potential's quench, last relaxed in r²SCAN+rVV10 by our DFT code.", "cubic_cell_side_angstrom": 10.62, "positions_angstrom": {"In": [[0.08, 8.52, 10.49], [8.53, 5.67, 5.21], [0.67, 2.86, 8.13], [7.21, 5.03, 2.26], [6.8, 10.29, 8.63], [3.98, 10.58, 4.22], [0.23, 5.62, 2.02], [4.04, 5.58, 0.32], [7.02, 7.73, 0.15], [3.91, 8.75, 9.94], [6.07, 0.28, 1.48], [7.66, 2.92, 7.38]], "O": [[3.86, 2.21, 3.75], [0.57, 2.15, 10.1], [1.32, 6.97, 4.17], [0.3, 5.93, 10.57], [1.94, 8.01, 9.46], [0.9, 1.54, 4.5], [9.04, 4.51, 1.3], [0.62, 7.79, 1.86], [5.92, 4.39, 0.73], [6.29, 1.1, 3.44], [7.72, 6.07, 9.71], [3.72, 7.66, 1.06], [3.3, 2.24, 8.65], [10.48, 4.77, 8.33], [6.68, 1.86, 5.86], [7.76, 9.19, 3.63], [1.36, 1.11, 7.17], [7.58, 1.49, 0.68], [5.56, 4.24, 8.71], [8.91, 10.31, 9.39], [4.96, 3.91, 6.04], [6.36, 1.67, 8.55], [4.86, 1.59, 0.4], [8.99, 1.16, 4.66], [2.07, 3.75, 6.77], [10.1, 4.26, 5.17], [9.51, 7.46, 5.79], [0.06, 9.52, 6.87], [9.57, 2.12, 7.2], [8.09, 10.21, 6.73], [3.14, 3.64, 0.68], [4.11, 7.36, 4.05], [6.45, 6.96, 1.98], [4.73, 6.47, 6.84], [2.9, 5.24, 9.06], [5.21, 6.94, 9.67], [6.56, 6.5, 4.74], [2.23, 1.55, 1.9], [9.86, 1.54, 2.19], [5.63, 9.44, 5.21], [7.8, 3.72, 3.84], [5.01, 9.55, 2.6], [2.87, 4.62, 4.48], [5.29, 4.49, 3.34], [2.73, 9.26, 6.14], [10.54, 9.56, 4.05], [2.4, 9.65, 3.19], [7.61, 5.02, 7.0], [2.75, 10.57, 9.69], [7.12, 8.07, 8.03], [10.02, 7.52, 8.77], [3.88, 1.1, 6.0], [4.69, 9.63, 8.06], [0.74, 3.79, 2.84], [6.02, 9.53, 10.48], [8.82, 8.4, 1.0], [0.26, 10.32, 0.87], [2.52, 5.65, 2.01], [1.51, 6.61, 6.75], [8.28, 3.23, 9.46], [9.13, 6.37, 3.22]], "Sn": [[5.77, 2.83, 4.38], [8.99, 8.5, 7.41], [2.56, 7.63, 2.67], [1.2, 6.31, 8.7], [9.72, 2.88, 3.71], [6.33, 2.81, 10.22], [0.87, 0.33, 2.73], [9.28, 4.9, 9.96], [2.77, 3.63, 2.65], [1.03, 8.22, 5.65], [10.34, 0.69, 6.06], [9.45, 8.3, 2.9], [6.34, 6.11, 8.16], [4.64, 5.61, 4.94], [3.11, 0.27, 7.65], [2.81, 1.76, 10.61], [7.27, 0.12, 4.96], [6.01, 8.09, 3.58], [3.82, 3.98, 7.76], [9.53, 1.1, 0.13]], "Zn": [[2.53, 2.41, 5.39], [1.22, 5.14, 5.41], [4.5, 8.38, 6.55]]}}, "density": {"method": "The volume that VASP's r²SCAN+rVV10 gave after the learned potential's quench.", "known_error": "It was 4% from the measured density (root mean square) in 45 oxide glasses and dense films.", "g_per_cm3": 6.83}, "thermal_conductivity": {"method": "Calculated by the harmonic theory of Allen and Feldman, in r²SCAN+rVV10 without spin, by our plane-wave PAW DFT code. That relaxed the cell's atoms again at its volume, to 0.003 eV/Å, and found its force constants by perturbation theory, at 500 eV and Γ. They were interpolated to 4×4×4 wavevectors, with the long-ranged forces of the Born charges. A mode's diffusivity sums its couplings to the others by the heat flux, and we gave that sum's delta function a Gaussian's standard deviation of 1.1 meV, which is four spacings of the lower half of the modes. The modes have Bose–Einstein statistics, and the structure is frozen at every temperature. Anharmonicity, the long free paths of sound waves, any electrons' heat and a film's interfaces are left out.", "known_error": "It usually reads low, and it failed its check on films. For about 55 bulk oxide glasses at room temperature, it gave a median 0.8 of the measured value, and 0.65 to 1.1 for eight in ten. About a quarter of those were measured as diffusivities, which we multiplied by our own heat capacities. For 19 oxide and nitride films the median was 0.8 too, but that range was 0.5 to 1.6, and it predicted the changes between one laboratory's films no better than assuming none. In–Zn and In–Ga–Zn oxides read 0.45 to 0.75, and no oxide of Hf or Zr could be checked. Other temperatures are nearly unchecked, and the cold values can be much lower still, as Si₃N₄'s was at 100 K.", "cautions": ["Some of these results are doubtful; see the notes after them."], "at_300_k_w_per_m_k": 0.898, "along_x_y_and_z_at_300_k_w_per_m_k": [0.882, 0.924, 0.887], "by_temperature_w_per_m_k": {"100 K": 0.488, "150 K": 0.65, "200 K": 0.763, "250 K": 0.842, "300 K": 0.898, "400 K": 0.966, "500 K": 1.0, "600 K": 1.03}, "notes_on_the_results": {"cautions": ["In this cell, some interpolated modes away from Γ are imaginary, and are left out."]}}, "dielectric_response": {"method": "Perturbation theory in r²SCAN+rVV10 by our DFT code, on a shifted 2×2×2 mesh, with the ions' part from the harmonic modes at Γ. One soft mode can dominate that part in a cell.", "known_error": "These weren't themselves checked against measurements. In 356 oxide cells both constants were a median 2% above those of a method in VASP, whose static constant erred by about 25% against measured oxides. That one was 1.6 to 1.8 times too high for five of nine films with much La or Zr, and only 0.4 to 0.6 of the four highest measured constants, those of Nb₂O₅, SrTa₂O₆, LaLuO₃ and a bismuth borate.", "electronic_dielectric_constant": 4.45, "static_dielectric_constant": 17.5, "mean_born_charges_e": {"In": 3.38, "O": -2.13, "Sn": 4.12, "Zn": 2.26}}, "run_times": ["r²SCAN+rVV10 relaxation, perturbation theory with a field and Allen–Feldman sums in our DFT code (96 atoms): 512 s on 16 vCPUs (AMD EPYC)."]}